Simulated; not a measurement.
{"formula": "BiSbO3", "space_group": "C2/c", "property": "orbital make-up of the electronic states", "method": {"name": "r²SCAN, with Löwdin's projections of the states", "program": "our DFT code", "known_error": "In our tests on 61 crystals, our DFT code and VASP agreed within 0.05 eV on a centre and 1 point on a share nine times in ten, but another choice of orbitals often changes a share by 10 to 60% of itself, and typically moves a centre by 0.1 eV, or by 0.3 for an early metal's d and 0.7 for a metal's p."}, "notes": ["Our DFT code projects the states on free atoms' orbitals, made orthogonal by Löwdin's method, and our own script averages over energy, so counts and shares are approximate.", "A shell's centre is the mean energy of the middle 80% of its filled states, over all its element's atoms, and its marks are the means around their 10% and 90% points. Its count includes its share of the bonds, so a formally empty shell has one too.", "What a shell has below the lowest energy that is counted, as in the 2s bands of N, O and F, is left out, so its count can be short.", "Energies are from the valence-band top, and states are counted down to −12 eV, or −17 for Bi 6s and Sb 5s. A shell may have gaps between its marks, so its centre is a mean and needn't be a level. Weight in a distant band can pull a mark far out, and the centre too.", "The shares of the highest filled and the lowest empty state are means over any states that are degenerate with them. Those within 0.3 eV can differ, since a flatter band nearby can outweigh that state.", "The rest of the states lies in shells that aren't named, such as most elements' outer s, or in no orbital, as between the atoms.", "These states are calculated without spin–orbit coupling, which would split Bi 6p and Sb 5p.", "The remaining notes are on the crystal's structure and ground state.", "With spin–orbit coupling a gap in r²SCAN is usually too narrow, so it needn't be nearer the real one than the gap without."], "values": {"filled_shells": {"Bi 6s": {"electrons_per_atom": 1.8, "centre_eV": -8.57, "lower_mark_eV": -10.4, "upper_mark_eV": -0.8}, "Bi 6p": {"electrons_per_atom": 1.3, "centre_eV": -4.02, "lower_mark_eV": -5.6, "upper_mark_eV": -1.8}, "Sb 5s": {"electrons_per_atom": 1.5, "centre_eV": -6.31, "lower_mark_eV": -8.8, "upper_mark_eV": -0.9}, "Sb 5p": {"electrons_per_atom": 1.6, "centre_eV": -3.36, "lower_mark_eV": -5.1, "upper_mark_eV": -0.8}, "O 2p": {"electrons_per_atom": 5.0, "centre_eV": -2.88, "lower_mark_eV": -6.1, "upper_mark_eV": -0.9}}, "shares_within_0.3_eV_of_the_valence_band_top_percent": {"O 2p": 71, "Bi 6s": 15, "Sb 5p": 5, "Sb 5s": 4, "Bi 6p": 2, "the rest": 3}, "shares_within_0.3_eV_of_the_conduction_band_bottom_percent": {"Bi 6p": 48, "Sb 5p": 25, "O 2p": 11, "Sb 5s": 2, "the rest": 13}, "shares_of_the_highest_filled_state_percent": {"O 2p": 73, "Bi 6s": 15, "Sb 5s": 6, "Sb 5p": 3, "Bi 6p": 1, "the rest": 2}, "shares_of_the_lowest_empty_state_percent": {"Bi 6p": 48, "Sb 5p": 26, "O 2p": 8, "Sb 5s": 2, "the rest": 15}}, "structure": {"cell": {"a": 10.721, "b": 6.058, "c": 10.968, "beta": 104.96}, "sites": [["Bi", "4c", 0.25, 0.25, 0], ["Bi", "4e", 0, 0.238, 0.25], ["Sb", "8f", 0.1314, 0.3323, 0.6403], ["O", "8f", 0.0757, 0.3583, 0.086], ["O", "8f", 0.1399, 0.4459, 0.8135], ["O", "8f", 0.1969, 0.075, 0.3754]], "relaxed_in": "r²SCAN", "starting_structure": "a calculated one from the Alexandria database"}, "ground_state": {"method": "r²SCAN", "program": "our DFT code", "energy_above_hull_meV_per_atom": 114, "magnetic_order": "none"}, "notes_on_the_results": {"notes": ["The remaining notes are on the crystal's structure and ground state.", "Another structure of this formula, one built by analogy with a form of SbAsO₃, in space group P2_1/c, lies 47 meV per atom below the crystal.", "Without spin–orbit coupling, a wide gap in r²SCAN of an oxide of Bi is typically within about 10% of the measured edge of absorption."]}, "run_times": {"this_property": ["Our DFT code, r²SCAN single point with density of states (20 atoms, 75 k-points, 726-point k-mesh for the density of states): 79 s on 16 vCPUs (Intel Xeon)."]}}